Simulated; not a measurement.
{"formula": "K4PuO4", "space_group": "P-1", "property": "magnetic ground state among collinear orders", "method": {"name": "r²SCAN+rVV10", "program": "dft", "known_error": "On compounds of Ce, Yb and the actinides in our tests, it told rightly whether a magnet has a net moment or is an antiferromagnet in 29 of 41, and gave moments to 30 of 43 that have no magnetic order."}, "notes": ["The moments are spins alone, and a site's is that within a sphere whose radius is about 0.4 of its atom's shortest bond.", "A label such as O1 counts that element's sites, in the structure's order.", "A partly filled 5f shell has several states in r²SCAN, and a calculation can end in one that is up to 0.1 eV per atom above the lowest, with another gap and another ranking of the magnetic orders. An order of the 5f electrons can distort a crystal far more here than it really does: in our tests it strained a cubic one by 3.5%.", "The moments on plutonium are the spins alone, without the orbital moment, which opposes the spin and is usually as large or larger. The real moments on plutonium, and their order, may be quite different, or they may vanish.", "The fillings of the 5f orbitals in these states weren't compared, so some of the difference between them may not be a coupling of the spins.", "r²SCAN puts the filled 5f levels of plutonium too high and the empty ones too low, so the real gap may be much wider than r²SCAN's, as it was by 1.5 to 2 eV in our tests of three dioxides."], "caution": "Some of these results are doubtful; see the notes after them.", "values": {"magnetic_order": "antiferromagnetic", "kind_of_order_is_decided_in_this_method": true, "net_moment_μB_per_formula_unit": 0.0, "site_moments_μB": {"Pu": [2.66, -2.66], "O1": [0.13, -0.13]}}, "structure": {"cell": {"a": 3.553, "b": 6.442, "c": 10.474, "alpha": 101.45, "beta": 98.15, "gamma": 105.99}, "sites": [["K", "2i", 0.2798, 0.8275, 0.6794], ["K", "2i", 0.3601, 0.5937, 0.1511], ["Pu", "1a", 0, 0, 0], ["O", "2i", 0.0325, 0.9211, 0.172], ["O", "2i", 0.3525, 0.7647, 0.9285]], "relaxed_in": "r²SCAN+rVV10", "starting_structure": "a calculated one from the Alexandria database"}, "ground_state": {"method": "r²SCAN+rVV10", "program": "dft", "energy_above_hull_meV_per_atom": 26}, "notes_on_the_results": {"notes": ["By their coarse meshes of k-points, the list's energies can be several meV off.", "The crystal's relaxation began in space group C2/m with 9 atoms in the primitive cell, and didn't keep that symmetry.", "Spins are opposed in all of the Pu–Pu pairs at 3.55 Å. The spins form alternating (1 −1 0) layers, 3.4 Å apart.", "This is the lowest state found from 13 collinear starts. The list's distances and energies, per Pu, are from rougher runs with fewer k-points, on one structure from earlier in the search, far from the final one. With the two compared states relaxed and with the full k-points, this state lies 34 meV per Pu below parallel spins. The list leaves out further states, from +56 up.", "This order ends lower than in the list, after a relaxation that strains the crystal by up to 18.5% and shifts atoms by up to 0.73 Å.", "Its bands and formation energy have no values with spin–orbit coupling, since the further runs for that didn't find the crystal's gap again, even without the coupling.", "The sizes of their spin moments in μB with the coupling, and in brackets without it, are: Pu 2.51 (2.66)."]}}